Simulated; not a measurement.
{"formula": "C16H15N3O2", "space_group": "Cc", "property": "relaxed structure and formation energy", "method": {"name": "r²SCAN+rVV10", "program": "dft", "known_error": "On molecular and organic crystals with hydrogen in our tests, none with a Hubbard U, it put 14 formation energies 0.1 eV per atom below their measured enthalpies, and made volumes 5% too small, on average. Its competing phases and elements may have used any of our builds. Put on one zero, their energies agreed within 0.13 meV per atom in nine of ten, but about one magnetic run in fifty ended in another state."}, "notes": ["The hull is built from a list of measured and predicted phases of these elements, in the same method. Most of those were relaxed by a learned potential and then loosely by DFT, which in a few left the potential's cell as it was.", "The formation energy leaves out zero-point energy, which matters with so much hydrogen.", "The cohesive energy is relative to free atoms, and not to free molecules.", "An organic compound can lie far above the hull and still keep, since its bonds change only over high barriers.", "The groups are judged by their atoms' distances, and leave out bonds to metals.", "A label such as C1 counts that element's sites, in the structure's order.", "The formation energy is relative to graphite, H₂ molecules, O₂ molecules and N₂ molecules.", "Our list of phases has no other structure of this formula, so none was compared.", "In a crystal of molecules, the gap in r²SCAN+rVV10 was typically 35 to 45% narrower than by G₀W₀ in our tests."], "values": {"formation_energy_eV_per_atom": -0.07, "energy_above_hull_meV_per_atom": 251, "cohesive_energy_eV_per_atom": 5.03, "band_gap_eV": 2.8, "gap_is_direct": true, "least_direct_gap_eV": 2.8, "density_g_per_cm3": 1.5, "volume_Å3_per_atom": 8.63, "magnetic_order": "none", "covalent_groups_of_non_metals_per_formula_unit": {"C16H15N3O2": 1}, "dimensions_of_bonding": 0, "is_polar": true, "nearest_neighbours_Å": {"C–H": 1.08, "N–N": 1.3, "C–N": 1.36, "C–O": 1.36, "C–C": 1.38}, "neighbours": {"C1 and C16": "3 H at 1.09 Å and 1 O at 1.42 to 1.43 Å", "C2 and C15": "1 O at 1.36 to 1.37 Å and 2 C at 1.39 to 1.40 Å", "C3, C4, C5, C6, C11, C12, C13 and C14": "1 H at 1.08 to 1.09 Å and 2 C at 1.38 to 1.40 Å (C–C–C 119 to 121°)", "C7": "3 C (2 at 1.40 and 1 at 1.46 Å)", "C8 and C10": "1 N at 1.37 to 1.41 Å and 2 C at 1.38 to 1.46 Å", "C9": "1 H at 1.08 Å, 1 N at 1.36 Å and 1 C at 1.38 Å (N–C–C 105°)", "H1, H2, H3, H4, H5, H6, H7, H8, H9, H10, H11, H12, H13, H14 and H15": "1 C at 1.08 to 1.09 Å", "O1 and O2": "2 C at 1.36 to 1.43 Å (117 to 118° apart)", "N1": "1 N at 1.30 Å and 1 C at 1.37 Å (N–N–C 110°)", "N2": "2 N at 1.30 and 1.35 Å (107° apart)", "N3": "1 N at 1.35 Å and 2 C at 1.36 and 1.41 Å"}, "lowest_mixture_of_other_formulas": [{"formula": "C", "share_of_atoms": 0.431}, {"formula": "NH3·H2O", "space_group": "Pbca", "share_of_atoms": 0.389, "formation_energy_eV_per_atom": -0.675}, {"formula": "NH3", "space_group": "P2_13", "share_of_atoms": 0.111, "formation_energy_eV_per_atom": -0.365, "structure_is_from": "the Materials Project"}, {"formula": "CH4", "space_group": "I-43m", "share_of_atoms": 0.069, "formation_energy_eV_per_atom": -0.258, "structure_is_from": "the Materials Project"}], "energy_above_that_mixture_meV_per_atom": 251}, "structure": {"cell": {"a": 31.175, "b": 5.71, "c": 7.027, "beta": 96.7}, "sites": [["C", "4a", 0, 0.0377, 0], ["C", "4a", 0.0585, 0.2144, 0.4472], ["C", "4a", 0.0696, 0.4287, 0.3713], ["C", "4a", 0.0897, 0.0409, 0.4862], ["C", "4a", 0.1117, 0.4716, 0.3387], ["C", "4a", 0.132, 0.0856, 0.4528], ["C", "4a", 0.1437, 0.3009, 0.3799], ["C", "4a", 0.1878, 0.3523, 0.3454], ["C", "4a", 0.2217, 0.2046, 0.3193], ["C", "4a", 0.2978, 0.2985, 0.262], ["C", "4a", 0.3086, 0.0836, 0.1878], ["C", "4a", 0.3295, 0.4685, 0.3073], ["C", "4a", 0.3511, 0.0383, 0.1565], ["C", "4a", 0.3715, 0.4242, 0.2744], ["C", "4a", 0.3825, 0.2104, 0.197], ["C", "4a", 0.4413, 0.0413, 0.6462], ["H", "4a", 0.0177, 0.1302, 0.1205], ["H", "4a", 0.0447, 0.4404, 0.8374], ["H", "4a", 0.0819, 0.1267, 0.0454], ["H", "4a", 0.1202, 0.3629, 0.7779], ["H", "4a", 0.1562, 0.0501, 0.9846], ["H", "4a", 0.2244, 0.0161, 0.3174], ["H", "4a", 0.2841, 0.0502, 0.6547], ["H", "4a", 0.3209, 0.3674, 0.8698], ["H", "4a", 0.3588, 0.1293, 0.5972], ["H", "4a", 0.3965, 0.4463, 0.8104], ["H", "4a", 0.4239, 0.1349, 0.5259], ["H", "4a", 0.4401, 0.141, 0.7784], ["H", "4a", 0.4748, 0.0168, 0.6206], ["H", "4a", 0.4665, 0.5151, 0.026], ["H", "4a", 0.5014, 0.3614, 0.3685], ["O", "4a", 0.0162, 0.1928, 0.4796], ["O", "4a", 0.4246, 0.1889, 0.1654], ["N", "4a", 0.2021, 0.4227, 0.8339], ["N", "4a", 0.2424, 0.4233, 0.8028], ["N", "4a", 0.2549, 0.3502, 0.294]], "relaxed_in": "r²SCAN+rVV10", "before_relaxation": {"source": "a measured one from the Crystallography Open Database", "space_group": "Cc", "cell": {"a": 31.737, "b": 5.651, "c": 7.619, "beta": 96.54}, "sites": [["C", "4a", 0, 0.0193, 0], ["C", "4a", 0.0569, 0.2222, 0.4171], ["C", "4a", 0.0682, 0.423, 0.3332], ["C", "4a", 0.0876, 0.0517, 0.4699], ["C", "4a", 0.1089, 0.4673, 0.3052], ["C", "4a", 0.1298, 0.095, 0.4423], ["C", "4a", 0.1407, 0.3027, 0.3616], ["C", "4a", 0.1842, 0.3532, 0.333], ["C", "4a", 0.2162, 0.2069, 0.314], ["C", "4a", 0.2937, 0.3, 0.2677], ["C", "4a", 0.3049, 0.0933, 0.1874], ["C", "4a", 0.3249, 0.4642, 0.322], ["C", "4a", 0.3464, 0.051, 0.1585], ["C", "4a", 0.3668, 0.4253, 0.2937], ["C", "4a", 0.3776, 0.2153, 0.2113], ["C", "4a", 0.4353, 0.0209, 0.6344], ["H", "4a", 0.0194, 0.0763, 0.0965], ["H", "4a", 0.0474, 0.4676, 0.7942], ["H", "4a", 0.0802, 0.0883, 0.0226], ["H", "4a", 0.1157, 0.3941, 0.7489], ["H", "4a", 0.1506, 0.0162, 0.9781], ["H", "4a", 0.2158, 0.0423, 0.315], ["H", "4a", 0.2842, 0.0188, 0.6523], ["H", "4a", 0.3176, 0.3978, 0.8781], ["H", "4a", 0.3534, 0.0881, 0.6034], ["H", "4a", 0.3875, 0.4627, 0.8291], ["H", "4a", 0.4247, 0.0531, 0.5137], ["H", "4a", 0.4265, 0.1442, 0.7088], ["H", "4a", 0.4657, 0.0144, 0.6456], ["H", "4a", 0.4725, 0.4992, 0.0384], ["H", "4a", 0.4983, 0.3684, 0.4048], ["O", "4a", 0.0145, 0.2008, 0.4411], ["O", "4a", 0.4192, 0.1987, 0.186], ["N", "4a", 0.197, 0.4194, 0.8289], ["N", "4a", 0.2371, 0.4185, 0.8046], ["N", "4a", 0.2504, 0.3525, 0.2923]]}}, "measured": ["Measured at 296 K: a = 31.737 Å, b = 5.651 Å, c = 7.619 Å and β = 96.54° (Zhu et al., Crystal Growth & Design, 2009; COD 4509672). The relaxed volume is 8.5% smaller. In the measured cell, the relaxed fractional coordinates put every atom but H within 0.26 Å of its measured place, and every H within 0.55 Å. A measured place of H is often rough, above all where it was found with X-rays, which hardly see H and put it too near the atom that it is bonded to."], "notes_on_the_results": {"notes": ["DFT reaches this structure both by itself and after a learned potential has taken the relaxation's first steps. No distortion of lower symmetry was looked for, except any that an order of spins or orbitals brings, so the crystal may be unstable against one.", "Its volume ends 8% smaller and its cell's c ends 8% shorter than in the measured structure from which it began. The calculation leaves out thermal and zero-point expansion.", "The strongest bonds, judged by their lengths, form separate C₁₆H₁₅O₂N₃ groups, and the shortest contact between those is H–H at 2.22 Å. Between atoms other than H it is C–C at 3.26 Å.", "No moments survive from a start with parallel spins.", "The band gap is direct, at Γ."]}, "run_times": {"relaxation_and_ground_state": ["The learned potential PET-MAD, first guess at the structure, which DFT may not use (72 atoms): 78 s on 4 vCPUs (AMD EPYC).", "r²SCAN+rVV10 single point, 2 runs (72 atoms, 15 k-points, spin-polarised): 14 to 45 s each on 16 vCPUs.", "r²SCAN+rVV10 relaxation, 5 runs (72 atoms): from 10 s (20 k-points, 2 steps) to 52 s (15 k-points, 11 steps) on 16 vCPUs, summing to 2.1 min.", "r²SCAN+rVV10 single point with band energies, 2 runs (72 atoms, 20 k-points): 18 s (bands at 5 k-points) and 19 s (bands at 44 k-points) on 16 vCPUs.", "Together these used 65 vCPU-minutes."]}}